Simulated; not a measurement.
{"formula": "Li4GeS4", "space_group": "Pnma", "property": "relaxed structure and ground state", "method": {"name": "PBEsol", "program": "dft", "in_general": "The crystal is relaxed with density functional theory in a plane-wave PAW code, using PBEsol, a GGA functional, with spin. DFT starts from a learned potential's guess (PET-MAD or PET-OMat) where that lies near the starting structure, and from the starting structure too where the guess goes far. A few collinear magnetic orders are tried wherever a moment survives, and the relaxation keeps the starting symmetry unless such an order lowers it. All this is at 0 K, for perfectly ordered crystals, without zero-point energy, spin–orbit coupling, a Hubbard U or long-range dispersion forces."}, "structure": {"cell": {"a": 14.029, "b": 7.704, "c": 6.078}, "sites": [["Li", "4a", 0, 0, 0], ["Li", "4c", 0.087, 0.25, 0.3716], ["Li", "8d", 0.1773, 0.5002, 0.8107], ["Ge", "4c", 0.4113, 0.25, 0.8529], ["S", "4c", 0.0624, 0.25, 0.7713], ["S", "4c", 0.4154, 0.25, 0.2174], ["S", "8d", 0.1566, 0.5124, 0.2193]], "relaxed_in": "PBEsol", "starting_structure": "a measured one from the Crystallography Open Database", "before_relaxation": {"space_group": "Pnma", "cell": {"a": 14.034, "b": 7.755, "c": 6.15}, "sites": [["Li", "4a", 0, 0, 0], ["Li", "4c", 0.0873, 0.25, 0.3685], ["Li", "8d", 0.1768, 0.5027, 0.8003], ["Ge", "4c", 0.4108, 0.25, 0.8506], ["S", "4c", 0.061, 0.25, 0.7685], ["S", "4c", 0.4129, 0.25, 0.2034], ["S", "8d", 0.1572, 0.5149, 0.2242]]}}, "values": {"volume_Å3_per_atom": 18.25, "density_g_per_cm3": 2.31, "formation_energy_eV_per_atom": -1.08, "band_gap_eV": 2.37, "least_direct_gap_eV": 2.44, "magnetic_order": "none"}, "measured": ["Measured at an unlisted temperature: a = 14.034 Å, b = 7.755 Å and c = 6.150 Å (Solid State Ionics 154, 789, 2002; COD 1531922). The relaxed volume is 1.9% smaller. In the measured cell, the relaxed fractional coordinates put every atom within 0.10 Å of its measured place."], "notes_on_the_results": {"notes": ["Relaxed Li₄GeS₄: space group Pnma, 36 atoms in the primitive cell, 18.25 Å³ per atom, 2.31 g/cm³", "Neighbours: Li1 has 6 S (2 at 2.53, 2 at 2.57 and 2 at 2.84 Å) and 2 Li at 2.74 Å [LiS₆ octahedron, uneven bonds, angles 86 to 94°]. Li2 and Li3 have 4 S at 2.39 to 2.52 Å [LiS₄, with angles of 93 to 125°]. Ge has 4 S (3 at 2.22 and 1 at 2.25 Å) [GeS₄ tetrahedron]. S1 has 1 Ge at 2.25 Å and 5 Li (1 at 2.45, 2 at 2.52 and 2 at 2.53 Å). S2 has 1 Ge at 2.22 Å and 5 Li (2 at 2.39, 1 at 2.47 and 2 at 2.84 Å). S3 has 1 Ge at 2.22 Å and 4 Li at 2.40 to 2.57 Å. The shortest Li–Ge distance is 2.98 Å.", "Formation energy: −1.080 eV per atom, from bcc Li (space group Im-3m), Ge (space group Fd-3m) and orthorhombic S₈ (space group Fddd).", "Magnetism: no moments survive from a start with parallel spins.", "Band gap (PBEsol): 2.37 eV, indirect, from Γ to a point near k = (0, 0, 0.33). The least direct gap is 2.44 eV, at Γ. Here k is in the reciprocal axes of the conventional cell."]}, "run_times": {"this_calculation": ["The learned potential PET-MAD, first guess at the structure, which DFT may not use (36 atoms): 14 s on 4 vCPUs (Intel Xeon).", "PBEsol single point, 2 runs (36 atoms): 19 s (60 k-points) and 26 s (18 k-points, spin-polarised) on 4 vCPUs (AMD EPYC).", "PBEsol relaxation (36 atoms, 18 k-points, 6 steps): 7 s on 16 vCPUs (AMD EPYC).", "PBEsol single point with band energies, 2 runs (36 atoms, 18 k-points): 5 s (bands at 18 k-points) and 10 s (bands at 36 k-points) on 16 vCPUs (AMD EPYC).", "PBEsol single point with band energies (36 atoms, 18 k-points, bands at 7 k-points): 17 s on 4 vCPUs (AMD EPYC).", "Together these used 11 vCPU-minutes."]}}